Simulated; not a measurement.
{"material": "amorphous Co₅₀Fe₂₁Ti₁₇Nb₁₂", "nominal_atomic_percent": {"Co": 50.0, "Fe": 21.0, "Nb": 12.0, "Ti": 17.0}, "how_its_cells_were_made": "The learned potential PET-OMat-S 1.0 cooled 4 melts of about 100 atoms (starting temperature 1600 to 1800 K) at 13 to 14 K/ps, with its pressure corrected to DFT's, to 45% of their starting temperature, and then to 300 K in a few ps. VASP, in r²SCAN at one k-point, with collinear spin from a ferromagnetic start, then relaxed each glass's atoms and volume at 0 K. So fast a quench leaves more disorder than a real glass has, and the composition may really crystallise or unmix.", "cell": "Number 2 of 4. One cell's values scatter about the glass's.", "atoms_in_the_cell": {"Co": 50, "Fe": 21, "Nb": 12, "Ti": 17}, "structure": {"method": "A learned potential's quench, relaxed in r²SCAN by VASP.", "cubic_cell_side_angstrom": 10.845, "positions_angstrom": {"Co": [[0.72, 0.48, 9.43], [0.05, 2.26, 0.1], [1.26, 10.02, 3.48], [8.26, 6.16, 9.47], [6.19, 9.92, 3.49], [7.16, 2.92, 2.24], [5.66, 4.15, 7.2], [5.49, 5.07, 1.34], [2.9, 10.27, 9.79], [8.85, 1.5, 6.59], [0.32, 1.02, 7.15], [9.78, 4.2, 9.94], [9.62, 1.83, 8.87], [8.77, 8.39, 6.68], [8.21, 8.96, 4.35], [7.76, 4.69, 0.46], [2.07, 7.74, 2.91], [5.99, 5.85, 5.47], [3.12, 5.49, 8.77], [9.75, 10.26, 2.93], [3.93, 7.27, 4.9], [5.45, 10.65, 5.68], [3.68, 0.46, 1.58], [2.77, 7.9, 9.21], [0.4, 5.98, 2.45], [8.87, 8.44, 10.72], [7.87, 4.31, 6.0], [2.39, 7.05, 6.97], [5.12, 2.39, 8.74], [1.14, 3.82, 4.02], [5.01, 0.47, 10.44], [5.07, 1.2, 3.74], [9.71, 7.77, 8.61], [7.88, 9.2, 1.97], [6.62, 1.9, 6.75], [1.15, 4.91, 6.65], [8.39, 2.45, 0.08], [2.63, 0.96, 8.02], [6.31, 7.5, 3.31], [5.23, 9.24, 1.37], [9.17, 1.52, 2.19], [2.81, 9.03, 0.97], [4.23, 7.26, 2.2], [7.2, 6.19, 7.43], [3.12, 3.35, 8.1], [10.24, 3.25, 6.32], [1.24, 4.5, 0.06], [1.82, 8.54, 5.31], [4.23, 6.77, 10.76], [4.85, 8.86, 9.74]], "Fe": [[8.21, 6.74, 5.18], [8.86, 7.05, 2.43], [9.48, 10.21, 8.45], [1.79, 2.86, 1.83], [9.56, 5.32, 7.43], [2.59, 1.3, 3.59], [0.03, 7.21, 6.42], [6.03, 2.91, 10.8], [6.95, 9.79, 10.5], [5.19, 0.0, 8.13], [1.74, 6.16, 4.62], [7.5, 10.4, 6.79], [3.41, 3.42, 4.05], [0.04, 8.6, 1.62], [4.75, 5.38, 3.59], [8.68, 2.96, 4.26], [1.77, 2.62, 6.05], [4.8, 6.9, 7.66], [3.6, 4.32, 10.73], [1.85, 6.89, 0.48], [1.08, 9.29, 7.72]], "Nb": [[7.43, 5.19, 3.17], [0.75, 6.23, 8.85], [10.06, 5.2, 4.65], [3.83, 9.53, 3.69], [4.22, 1.9, 6.21], [6.78, 7.16, 0.65], [3.64, 4.92, 6.05], [1.14, 0.32, 1.31], [0.02, 1.59, 4.15], [6.61, 0.66, 1.5], [10.1, 10.19, 5.7], [9.95, 3.83, 1.9]], "Ti": [[7.0, 8.39, 8.6], [3.76, 9.15, 7.12], [2.1, 0.03, 5.72], [5.99, 3.31, 4.64], [6.15, 8.33, 5.72], [9.37, 0.04, 0.23], [5.73, 5.21, 9.45], [0.58, 8.94, 10.14], [7.89, 3.59, 8.44], [0.77, 3.21, 8.56], [10.01, 6.33, 0.36], [7.72, 0.71, 4.29], [10.56, 7.96, 4.0], [4.5, 2.86, 2.0], [7.31, 0.96, 9.15], [2.75, 5.2, 2.18], [2.87, 1.95, 10.36]]}}, "density": {"method": "The volume that VASP's r²SCAN gave after the learned potential's quench.", "known_error": "Against 31 measured amorphous metals it was 3% high on average, and its root-mean-square error in a change was 9%.", "g_per_cm3": 7.87}}